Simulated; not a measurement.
{"formula": "Li2EuScF8", "space_group": "I-4", "property": "relaxed structure and formation energy", "method": {"name": "r²SCAN", "program": "dft", "known_error": "On oxides and halides in our tests, it missed measured formation enthalpies by 0.07 eV per atom and volumes by 1% on average. Its competing phases and elements may have used any of our builds. Put on one zero, their energies agreed within 0.13 meV per atom in nine of ten, but about one magnetic run in fifty ended in another state."}, "notes": ["A learned potential took the relaxation's first steps, and DFT finished it. No distortion of lower symmetry was looked for, except any that an order of spins or orbitals brings, so the crystal may be unstable against one.", "The hull is built from a list of measured and predicted phases of these elements, in the same method. Most of those were relaxed by a learned potential and then loosely by DFT, which in a few left the potential's cell as it was.", "In our tests the cohesive energies of 22 transition metals missed by 0.4 eV per atom on average, and a compound carries its elements' errors in proportion.", "A label such as Li1 counts that element's sites, in the structure's order.", "Our list of phases has no other structure of this formula, so none was compared.", "r²SCAN puts Eu's filled 4f levels too high, which narrows the gap of a compound of divalent Eu or closes it, and its volume can be 5% too small. It also binds trivalent Eu too weakly, by about 0.6 eV for each Eu atom beyond its usual error, in our test against measurement.", "Beside the open 4f shell of trivalent Ce, Eu or Yb, the gap in r²SCAN usually opens at the 4f levels, and was 4 to 8 times too narrow in our tests on five oxides.", "r²SCAN can choose the wrong magnetic order, or give one to a crystal that really has none."], "caution": "Some of these results are doubtful; see the notes after them.", "structure": {"cell": {"a": 5.1, "c": 10.532}, "sites": [["Li", "2a", 0, 0, 0], ["Li", "2c", 0, 0.5, 0.25], ["Eu", "2b", 0, 0, 0.5], ["Sc", "2d", 0, 0.5, 0.75], ["F", "8g", 0.1536, 0.2832, 0.9129], ["F", "8g", 0.1844, 0.7825, 0.3245]], "relaxed_in": "r²SCAN", "before_relaxation": {"source": "a calculated one from the Alexandria database", "space_group": "I-4", "cell": {"a": 5.189, "c": 10.664}, "sites": [["Li", "2a", 0, 0, 0], ["Li", "2c", 0, 0.5, 0.25], ["Eu", "2b", 0, 0, 0.5], ["Sc", "2d", 0, 0.5, 0.75], ["F", "8g", 0.156, 0.2845, 0.9121], ["F", "8g", 0.1879, 0.7831, 0.3249]]}}, "values": {"formation_energy_eV_per_atom": -3.807, "energy_above_hull_meV_per_atom": 7, "cohesive_energy_eV_per_atom": 5.17, "band_gap_eV": 1.06, "gap_is_direct": true, "least_direct_gap_eV": 1.06, "density_g_per_cm3": 4.4, "volume_Å3_per_atom": 11.42, "magnetic_order": "ferromagnetic", "kind_of_order_is_decided_in_this_method": false, "net_moment_μB_per_formula_unit": 6.0, "dimensions_of_bonding": 3, "is_polar": false, "nearest_neighbours_Å": {"Li–F": 1.88, "Sc–F": 2.11, "Eu–F": 2.28}, "neighbours": {"Li1": "4 F at 1.88 Å [LiF₄ tetrahedron, angles 104 to 122°]", "Li2": "4 F at 1.89 Å [LiF₄, with angles of 100 and 131°]", "Eu": "8 F (4 at 2.28 and 4 at 2.35 Å) [EuF₈ triangular dodecahedron]", "Sc": "8 F (4 at 2.11 and 4 at 2.19 Å) [ScF₈ triangular dodecahedron]", "F1": "1 Li at 1.88 Å, 1 Sc at 2.19 Å and 1 Eu at 2.28 Å", "F2": "1 Li at 1.89 Å, 1 Sc at 2.11 Å and 1 Eu at 2.35 Å"}, "shortest_distances_of_other_pairs_Å": {"Li–Eu": 3.61, "Li–Sc": 3.61, "Li–Li": 3.67, "Eu–Sc": 3.67}, "lowest_mixture_of_other_formulas": [{"formula": "LiEuF4", "space_group": "I4_1/a", "share_of_atoms": 0.5, "formation_energy_eV_per_atom": -3.724, "structure_is_by_analogy": true}, {"formula": "LiScF4", "space_group": "I4_1/a", "share_of_atoms": 0.5, "formation_energy_eV_per_atom": -3.904, "structure_is_from": "the Materials Project"}], "energy_above_that_mixture_meV_per_atom": 7}, "notes_on_the_results": {"notes": ["The lowest orders that were compared lie within 1 meV per magnetic atom of each other, so in this method the crystal would order only below about 10 K, if at all, unless other pairs of spins couple more strongly.", "Through its 4 F, each Li shares corners with 4 Eu and 4 Sc. Through its 8 F, Eu shares edges with 4 Sc, and corners with 8 Li. Through its 8 F, Sc shares edges with 4 Eu, and corners with 8 Li.", "The formation energy is relative to bcc Li, distorted bcc Eu (antiferromagnetic in r²SCAN), hcp Sc (ferromagnetic in r²SCAN, unlike the real metal; the moments lower that metal by about 40 meV per Sc atom) and F₂ molecules.", "Its Eu has a moment of about 6 μB, which marks it as trivalent, or nearly so. The real trivalent ion has no moment in its ground state, since its orbital moment, which is left out here, cancels its spin. r²SCAN also puts its one empty majority-spin 4f level at or just above the Fermi level, which closes any real gap or makes it far too narrow.", "The magnetic order is undecided, since the lowest states are too close to rank with confidence.", "The band gap is direct, at the zone-boundary point k = (0.5, 0.5, 0). Both edges of the gap belong to the majority spin. The conduction bands are as low at Γ, to within 0.01 eV. Here k is in the reciprocal axes of the conventional cell."]}, "run_times": {"relaxation_and_ground_state": ["The learned potential PET-OMat, first guess at the structure, which DFT may not use (12 atoms): 10 s on 4 vCPUs (AMD EPYC).", "r²SCAN single point, 6 runs (spin-polarised): from 6 s (12 atoms, 75 k-points) to 13 s (12 atoms, 288 k-points) on 4 vCPUs (AMD EPYC), summing to 58 s.", "r²SCAN single point, 3 runs (24 atoms, spin-polarised): from 16 s (64 k-points, light settings) to 63 s (144 k-points) on 16 vCPUs (Intel Xeon), summing to 1.9 min.", "r²SCAN relaxation (12 atoms, 75 k-points, spin-polarised, 6 steps): 10 s on 16 vCPUs (Intel Xeon).", "r²SCAN single point with band energies, 2 runs (12 atoms, 288 k-points, spin-polarised): 14 s (bands at 80 k-points) and 15 s (bands at 32 k-points) on 16 vCPUs (Intel Xeon).", "Together these used 45 vCPU-minutes."]}}